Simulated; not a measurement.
{"material": "Fm-3m BaF₂(111) on Fm-3m Pd(111)", "what": "A dielectric film's permittivity, and the inverse capacitance of its ideal interface, calculated in r²SCAN+rVV10", "check_against_measurements": "The interface capacitance from this method failed its check against measurements, so it is only an ideal, abrupt interface's and shouldn't be taken for a real device's. On six measured capacitors it did worse than guessing, being about 60 m²/F too low for two of amorphous Al₂O₃, for which sapphire stood in, and from 7 too low to 9 too high for the others. The permittivities were far better than guessing, but also missed the bars that were set beforehand: the static one through a few crystals with soft modes, and the electronic one narrowly.", "cell": {"method": "Both lattices are from r²SCAN+rVV10 in VASP, and the electrode is strained to fit the film. This is the pair's smallest fit, whose faces needn't be those that would grow. The learned potential PET-MAD, with D3's dispersion, relaxed 32 placings and chose the endings and how the two lie. r²SCAN+rVV10 in our DFT code then relaxed the stack to 0.01 eV/Å, within any symmetry that it nearly had, and with the electrode's last 3 Å held where that potential left it. The DFT runs have no spin. It wasn't searched for unstable modes, and nothing tests whether the two would react.", "film": {"bulk_lattice_lengths_A": [6.155, 6.155, 6.155], "atoms": 54, "thickness_between_outer_atoms_A": 19.4, "plane_at_the_interface_before_relaxing": "3 F"}, "electrode": {"bulk_lattice_lengths_A": [3.897, 3.897, 3.897], "atoms": 35, "thickness_between_outer_atoms_A": 8.7, "plane_at_the_interface_before_relaxing": "7 Pd", "strain_in_the_plane": "+3.4% and +3.4%"}, "shortest_distance_across": "2.40 Å, from the electrode's Pd to the film's F"}, "definitions": "The permittivity is along the film's normal. For a film of thickness t, 1/C per area is t/(ε ε₀) plus this one interface's inverse capacitance, and a capacitor's other interface adds its own. t counts from where the film would begin if all its atoms had the density of its middle, and each Å by which that plane is moved into the film adds 11.29/ε m²/F. A negative value only means that the film acts thinner than t. The added oxide thickness is the same quantity in Å of SiO₂. The electrode's imperfect screening is included. A small part of that, the Fermi level's rise within its bands, was worked out from its levels outside the program. Here t counts from 1.26 Å above the electrode's highest atom. Our DFT code's own output counts t from the input's dielectric_boundary, midway between the two sides, and lacks that small part, so it prints another value.", "with_relaxed_ions": {"method": "r²SCAN+rVV10, on 4×4 k-points with 0.15 eV of Gaussian smearing. A charged sheet over the film draws in 3×10¹² electrons per cm², and the values come from a straight line through the potential's change in the film. The ions relax in its field, at 0 K, with the film free along its normal and in shear but clamped in its plane. Constant forces cancel those that the first relaxation left.", "program": "Our DFT code (PAW, 500 eV)", "known_error": "The permittivity was a median of 4% from measurements at room temperature, on 39 crystals, but four of the five measured above 30 came out 18 to 110% too high. The inverse capacitance failed its check, and in trials on about 40 stacks a thicker film, a tighter relaxation or an electrode's finer k-mesh moved it by up to 0.8 m²/F, but for one that then fell into another structure.", "errors_from_the_lines_bend_and_any_leak_alone": {"permittivity": 0.02, "inverse_capacitance_m2_per_F": 0.05}, "static_permittivity": 7.4, "inverse_interface_capacitance_m2_per_F": -0.7, "added_oxide_thickness_A": -0.2}, "with_frozen_ions": {"method": "r²SCAN+rVV10, on 4×4 k-points with 0.15 eV of Gaussian smearing. A charged sheet over the film draws in 3×10¹² electrons per cm², and the values come from a straight line through the potential's change in the film. The ions are frozen.", "program": "Our DFT code (PAW, 500 eV)", "known_error": "The permittivity was 5% too high on average, against 36 measured crystals. This inverse capacitance wasn't compared with measurements. A k-mesh twice as fine moved it by up to 0.3 m²/F on ten electrodes. VASP repeated it within 0.5 on five of the six stacks that had a value in both codes.", "errors_from_the_lines_bend_and_any_leak_alone": {"permittivity": 0.0009, "inverse_capacitance_m2_per_F": 0.02}, "electronic_permittivity": 2.3, "inverse_interface_capacitance_m2_per_F": -0.5, "added_oxide_thickness_A": -0.2}, "bulk_crystal": {"method": "The dielectric response of the film's bulk crystal in r²SCAN+rVV10, along the film's normal, at 0 K and in a fixed cell", "program": "our DFT code", "known_error": "Against measurements, the electronic value was 5% too high on average (41 crystals). The static one was a median of 5% off (43), but up to 60% too high where a mode is soft, and over three times too high in rutile.", "pressure_at_this_lattice_GPa": 0.2, "static_permittivity": 7.33, "electronic_permittivity": 2.3}, "structure": {"about": "As relaxed above. The first 54 atoms are the film's.", "cell_in_the_plane_A": [[0.0, 7.539], [-6.529, -3.769]], "symbols": "F Ba F F Ba F F Ba F F Ba F F Ba F F Ba F F Ba F F Ba F F Ba F F Ba F F Ba F F Ba F F Ba F F Ba F F Ba F F Ba F F Ba F F Ba F Pd Pd Pd Pd Pd Pd Pd Pd Pd Pd Pd Pd Pd Pd Pd Pd Pd Pd Pd Pd Pd Pd Pd Pd Pd Pd Pd Pd Pd Pd Pd Pd Pd Pd Pd", "positions_A": "-4.36 0.00 36.37; -2.18 1.26 35.56; -4.36 2.52 34.65; -2.18 1.26 32.93; -4.36 2.52 32.02; -4.36 0.00 31.13; -4.36 2.52 29.34; -4.36 0.00 28.45; -2.18 1.26 27.56; -4.36 0.00 25.78; -2.18 1.26 24.89; -4.36 2.52 24.00; -2.18 1.26 22.22; -4.36 2.52 21.32; -4.35 0.00 20.42; -4.36 2.52 18.69; -4.35 -0.01 17.78; -2.22 1.31 16.97; -6.53 3.77 36.37; -4.36 5.03 35.56; 0.00 2.52 34.65; -4.36 -2.51 32.93; 0.00 2.52 32.02; 0.00 0.00 31.13; -6.53 -1.25 29.34; 0.00 0.00 28.45; -4.36 -2.51 27.56; 0.00 0.00 25.78; -4.36 5.03 24.89; -6.53 -1.25 24.00; -4.36 5.03 22.22; 0.00 2.52 21.33; -0.01 0.00 20.42; -6.53 -1.25 18.68; -0.02 0.00 17.78; -4.38 4.97 16.97; -2.18 3.77 36.37; 0.00 5.03 35.56; -2.18 6.28 34.65; -6.53 1.26 32.93; -2.18 -1.25 32.02; -2.18 3.77 31.13; -2.18 6.28 29.34; -2.18 3.77 28.45; -6.53 1.26 27.56; -2.18 3.77 25.78; -6.53 1.26 24.89; -2.18 6.28 24.00; -6.53 1.26 22.22; -2.18 6.28 21.34; -2.18 3.78 20.42; -2.18 6.28 18.68; -2.17 3.79 17.78; -6.47 1.27 16.97; -5.29 -0.18 6.00; 0.00 2.52 8.18; -4.06 0.92 10.34; -5.31 -0.14 12.47; -5.65 1.45 14.73; -2.49 0.36 6.00; -3.73 -0.72 8.18; -1.23 1.43 10.32; -2.49 0.37 12.44; -2.78 1.93 14.73; -3.42 5.21 6.00; -4.67 4.13 8.18; -2.18 -1.25 10.30; -3.44 5.20 12.44; -3.73 -0.71 14.58; -6.22 -2.87 6.00; -0.94 -0.18 8.18; -4.98 -1.77 10.32; -6.18 -2.87 12.47; 0.00 2.52 14.62; -0.63 5.75 6.00; -1.87 4.67 8.18; -5.89 3.05 10.34; -0.61 5.74 12.44; -0.93 -0.19 14.58; -1.56 3.05 6.00; -2.80 1.98 8.18; -0.33 4.12 10.32; -1.58 3.02 12.47; -1.88 4.67 14.58; -4.36 2.52 6.00; -5.60 1.44 8.18; -3.13 3.57 10.34; -4.36 2.52 12.57; -4.63 4.17 14.73"}, "run_times": ["structure search with the learned potential PET-MAD and D3 (89 atoms): 141 s on 16 vCPUs (AMD EPYC).", "r²SCAN+rVV10 relaxation of the stack in our DFT code (89 atoms): 127 s on 16 vCPUs (AMD EPYC).", "r²SCAN+rVV10 gating of the stack with frozen ions in our DFT code (89 atoms): 207 s on 16 vCPUs (AMD EPYC).", "r²SCAN+rVV10 gating of the stack with relaxed ions in our DFT code (89 atoms): 668 s on 16 vCPUs (AMD EPYC).", "r²SCAN+rVV10 dielectric response of the bulk crystal in our DFT code (3 atoms): 16 s on 16 vCPUs (AMD EPYC)."]}